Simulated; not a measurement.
{"formula": "Sc6P2SeS3", "space_group": "C2/m", "property": "relaxed structure and formation energy", "method": {"name": "r²SCAN", "program": "dft", "known_error": "On compounds other than oxides and halides in our tests, it missed measured formation enthalpies by 0.06 eV per atom and volumes by 1.6% on average. Its competing phases and elements may have used any of our builds. Put on one zero, their energies agreed within 0.13 meV per atom in nine of ten, but about one magnetic run in fifty ended in another state."}, "notes": ["A learned potential took the relaxation's first steps, and DFT finished it. No distortion of lower symmetry was looked for, except any that an order of spins or orbitals brings, so the crystal may be unstable against one.", "The hull is built from a list of measured and predicted phases of these elements, in the same method. Most of those were relaxed by a learned potential and then loosely by DFT, which in a few left the potential's cell as it was.", "In our tests the cohesive energies of 22 transition metals missed by 0.4 eV per atom on average, and a compound carries its elements' errors in proportion.", "The states at the Fermi level are averaged over about 0.1 eV.", "A label such as Sc1 counts that element's sites, in the structure's order.", "The formation energy is relative to hcp Sc (ferromagnetic in r²SCAN, unlike the real metal; the moments lower that metal by about 40 meV per Sc atom), black P (measured enthalpies usually start from red P or else from white P, which lies higher), trigonal Se and orthorhombic S₈.", "Our list of phases has no other structure of this formula, so none was compared."], "structure": {"cell": {"a": 16.311, "b": 3.737, "c": 7.499, "beta": 103.15}, "sites": [["Sc", "4i", 0.1696, 0, 0.5783], ["Sc", "4i", 0.1721, 0, 0.0991], ["Sc", "4i", 0.4951, 0, 0.7315], ["P", "4i", 0.3331, 0, 0.6655], ["Se", "2a", 0, 0, 0], ["S", "2c", 0, 0, 0.5], ["S", "4i", 0.3361, 0, 0.1643]], "relaxed_in": "r²SCAN", "before_relaxation": {"source": "a calculated one from the Alexandria database", "space_group": "C2/m", "cell": {"a": 16.341, "b": 3.738, "c": 7.505, "beta": 103.1}, "sites": [["Sc", "4i", 0.1695, 0, 0.5787], ["Sc", "4i", 0.1729, 0, 0.0989], ["Sc", "4i", 0.4948, 0, 0.7314], ["P", "4i", 0.3329, 0, 0.6657], ["Se", "2a", 0, 0, 0], ["S", "2c", 0, 0, 0.5], ["S", "4i", 0.3365, 0, 0.1645]]}}, "values": {"formation_energy_eV_per_atom": -1.972, "energy_above_hull_meV_per_atom": 16, "cohesive_energy_eV_per_atom": 5.5, "band_gap_eV": 0.0, "states_at_fermi_level_per_eV_per_atom": 0.39, "unenhanced_sommerfeld_coefficient_mJ_per_K2_per_mol_of_atoms": 0.91, "density_g_per_cm3": 3.78, "volume_Å3_per_atom": 18.55, "magnetic_order": "none", "dimensions_of_bonding": 3, "is_polar": false, "nearest_neighbours_Å": {"Sc–S": 2.56, "Sc–P": 2.58, "Sc–Se": 2.74}, "neighbours": {"Sc1": "3 P (1 at 2.60 and 2 at 2.61 Å), 3 S (1 at 2.69 and 2 at 2.70 Å) and 11 Sc at 3.60 to 3.79 Å [ScP₃S₃ octahedron]", "Sc2": "2 P at 2.59 Å, 3 S (1 at 2.61 and 2 at 2.70 Å), 1 Se at 2.74 Å and 9 Sc at 3.60 to 3.76 Å [ScP₂S₃Se octahedron, angles 86 to 94°]", "Sc3": "3 S (2 at 2.56 and 1 at 2.69 Å), 1 P at 2.58 Å, 2 Se at 2.74 Å and 9 Sc at 3.51 to 3.79 Å [ScS₃PSe₂ octahedron, angles 86 to 94°]", "P": "6 Sc at 2.58 to 2.61 Å", "Se": "6 Sc at 2.74 Å", "S1": "6 Sc (4 at 2.56 and 2 at 2.69 Å)", "S2": "6 Sc (1 at 2.61, 1 at 2.69 and 4 at 2.70 Å)"}, "lowest_mixture_of_other_formulas": [{"formula": "Sc3PS2", "space_group": "Immm", "share_of_atoms": 0.667, "formation_energy_eV_per_atom": -2.025, "structure_is_from": "Alexandria"}, {"formula": "Sc2PSe", "space_group": "P6_3/mmc", "share_of_atoms": 0.222, "formation_energy_eV_per_atom": -1.861, "structure_is_by_analogy": true}, {"formula": "Sc2SeS", "space_group": "P6_3/mmc", "share_of_atoms": 0.111, "formation_energy_eV_per_atom": -2.017, "structure_is_by_analogy": true}], "energy_above_that_mixture_meV_per_atom": 16}, "notes_on_the_results": {"notes": ["Through its 3 P and 3 S, Sc1 shares edges with 12 Sc, and corners with 6 Sc (Sc–P/S–Sc 175 to 180°). Through its 2 P, 1 Se and 3 S, Sc2 shares edges with 12 Sc, and corners with 6 Sc (Sc–P/S/Se–Sc 174 to 180°). Through its 1 P, 2 Se and 3 S, Sc3 shares edges with 12 Sc, and corners with 6 Sc (Sc–S/P/Se–Sc 174 to 180°).", "No lower state came from starting with parallel spins."]}, "run_times": {"relaxation_and_ground_state": ["The learned potential PET-MAD, first guess at the structure, which DFT may not use (12 atoms): 13 s on 4 vCPUs (AMD EPYC).", "r²SCAN single point, 2 runs (12 atoms): 13 s (36 k-points, spin-polarised) and 15 s (160 k-points, light settings) on 4 vCPUs (AMD EPYC).", "r²SCAN single point, 3 runs (12 atoms): from 8 s (160 k-points, spin-polarised, light settings) to 12 s (450 k-points) on 16 vCPUs (AMD EPYC), summing to 29 s.", "r²SCAN relaxation (12 atoms, 200 k-points, 4 steps): 12 s on 16 vCPUs (AMD EPYC).", "r²SCAN single point with band energies (12 atoms, 240 k-points, bands at 282 k-points): 15 s on 16 vCPUs (AMD EPYC).", "Together these used 18 vCPU-minutes."]}}